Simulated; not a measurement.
{"formula": "Rb2Na(CO3)2", "space_group": "R-3m", "property": "relaxed structure and formation energy", "method": {"name": "r²SCAN", "program": "dft", "known_error": "On oxides and halides in our tests, it missed measured formation enthalpies by 0.07 eV per atom and volumes by 1% on average. Its competing phases and elements may have used any of our builds. Put on one zero, their energies agreed within 0.13 meV per atom in nine of ten, but about one magnetic run in fifty ended in another state."}, "notes": ["A learned potential took the relaxation's first steps, and DFT finished it. No distortion of lower symmetry was looked for, except any that an order of spins or orbitals brings, so the crystal may be unstable against one.", "The hull is built from a list of measured and predicted phases of these elements, in the same method. Most of those were relaxed by a learned potential and then loosely by DFT, which in a few left the potential's cell as it was.", "The states at the Fermi level are averaged over about 0.1 eV.", "The formation energy is relative to bcc Rb, bcc Na, graphite and O₂ molecules.", "Our list of phases has no other structure of this formula, so none was compared.", "r²SCAN can give a metal moments that are too large, or that the real one lacks, and can choose the wrong order."], "caution": "Some of these results are doubtful; see the notes after them.", "structure": {"cell": {"a": 5.631, "c": 17.622}, "sites": [["Rb", "6c", 0, 0, 0.2155], ["Na", "3a", 0, 0, 0], ["C", "6c", 0, 0, 0.4104], ["O", "18h", 0.1313, 0.8687, 0.5896]], "relaxed_in": "r²SCAN", "before_relaxation": {"source": "a calculated one from the Alexandria database", "space_group": "R-3m", "cell": {"a": 5.7, "c": 18.584}, "sites": [["Rb", "6c", 0, 0, 0.2161], ["Na", "3a", 0, 0, 0], ["C", "6c", 0, 0, 0.41], ["O", "18h", 0.131, 0.869, 0.5897]]}}, "values": {"formation_energy_eV_per_atom": -1.729, "energy_above_hull_meV_per_atom": 15, "cohesive_energy_eV_per_atom": 4.9, "band_gap_eV": 0.0, "states_at_fermi_level_per_eV_per_atom": 0.64, "unenhanced_sommerfeld_coefficient_mJ_per_K2_per_mol_of_atoms": 1.51, "density_g_per_cm3": 3.23, "volume_Å3_per_atom": 14.66, "magnetic_order": "ferromagnetic", "kind_of_order_is_decided_in_this_method": false, "net_moment_μB_per_formula_unit": 1.0, "dimensions_of_bonding": 3, "is_polar": false, "nearest_neighbours_Å": {"C–O": 1.28, "Na–O": 2.39, "Rb–O": 2.93}, "neighbours": {"Rb": "12 O (6 at 2.93, 3 at 3.14 and 3 at 3.67 Å) and 4 C (3 at 3.33 and 1 at 3.43 Å) [3 more C at 4.07 Å]", "Na": "6 O at 2.39 Å [NaO₆ octahedron]", "C": "3 O at 1.28 Å and 4 Rb (3 at 3.33 and 1 at 3.43 Å)", "O": "1 C at 1.28 Å, 1 Na at 2.39 Å and 4 Rb (2 at 2.93, 1 at 3.14 and 1 at 3.67 Å)"}, "shortest_distances_of_other_pairs_Å": {"Rb–Rb": 3.68, "Rb–Na": 3.8}, "lowest_mixture_of_other_formulas": [{"formula": "Rb2C2O5", "space_group": "P2_1", "share_of_atoms": 0.409, "formation_energy_eV_per_atom": -1.755, "structure_is_from": "our own calculations"}, {"formula": "Na2CO3", "space_group": "C2/m", "share_of_atoms": 0.273, "formation_energy_eV_per_atom": -1.875, "structure_is_from": "the Materials Project"}, {"formula": "Rb2CO3", "space_group": "P2_1/c", "share_of_atoms": 0.273, "formation_energy_eV_per_atom": -1.885, "structure_is_from": "the Materials Project"}, {"formula": "O2", "space_group": "C2/m", "share_of_atoms": 0.045, "formation_energy_eV_per_atom": -0.028, "structure_is_from": "the Materials Project"}], "energy_above_that_mixture_meV_per_atom": 15}, "notes_on_the_results": {"notes": ["Through its 6 O, Na shares corners with 6 C. Through its 3 O, C shares corners with 3 Na. That count leaves out Rb.", "The relaxed crystal is itself among the listed phases, one from Alexandria.", "The magnetic order is undecided, since a rougher run with opposed spins, which are slight within the atomic spheres, ended near or below parallel spins and wasn't followed up.", "Its Fermi level lies about 0.1 eV above a gap of about 0.4 eV, with 1 electron between them for every 11 atoms, and about 0.3 eV below a gap of about 5.2 eV, with 1 hole between them for every 11 atoms. The crystal's carriers and moments are those of holes in its anions' p bands. A functional without exact exchange spreads such holes too far, and so can a hybrid on the same symmetric structure. A real crystal would probably trap them, on single anions or in bonds between two, and not be a magnetic metal."]}, "run_times": {"relaxation_and_ground_state": ["The learned potential PET-MAD, first guess at the structure, which DFT may not use (11 atoms): 13 s on 4 vCPUs (AMD EPYC).", "r²SCAN single point, 9 runs: from 4 s (11 atoms, 196 k-points, light settings) to 55 s (11 atoms, 196 k-points, spin-polarised, light settings) on 4 vCPUs, summing to 2.5 min.", "r²SCAN single point, 2 runs (spin-polarised, light settings): 6 s (22 atoms, 98 k-points) and 8 s (11 atoms, 196 k-points) on 16 vCPUs (AMD EPYC).", "r²SCAN relaxation (11 atoms, 245 k-points, spin-polarised, 6 steps): 12 s on 4 vCPUs (AMD EPYC 9R45).", "r²SCAN single point with band energies (11 atoms, 675 k-points, bands at 165 k-points, spin-polarised): 25 s on 4 vCPUs (AMD EPYC 9R45).", "r²SCAN single point with band energies (11 atoms, 675 k-points, bands at 3 k-points, spin-polarised): 7 s on 16 vCPUs (AMD EPYC).", "Together these used 19 vCPU-minutes."]}}